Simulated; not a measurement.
{"formula": "Ba2VOF6", "space_group": "Cc", "property": "magnetic ground state among collinear orders", "method": {"name": "r²SCAN+U (U = 1 eV on V)", "program": "dft", "known_error": "On oxides and halides with a U in our tests, it told rightly whether a magnet has a net moment or is an antiferromagnet in 158 of 184, missed measured ordered moments by 0.3 μB on average, and gave an order to 10 of 11 that really have none. Its competing phases and elements may have used one too. Put on one zero, their energies agreed within 0.13 meV per atom in nine of ten, but about one magnetic run in fifty ended in another state."}, "notes": ["The moments are spins alone, and a site's is that within a sphere whose radius is about 0.4 of its atom's shortest bond.", "In our tests on five chlorides and bromides, the gap in r²SCAN with a U was up to 1.5 eV too narrow. We have tested no fluoride, whose gap may be several eV too narrow.", "A U can give moments to a compound with one d electron that really has none, as it does the metal SrVO₃, and VO₂, whose ions really pair."], "caution": "Some of these results are doubtful; see the notes after them.", "values": {"magnetic_order": "ferromagnetic", "kind_of_order_is_decided_in_this_method": false, "net_moment_μB_per_formula_unit": 1.0, "magnetisation_T": 0.076, "site_moments_μB": {"V": 0.74, "O": -0.1}, "list_of_orders": [{"order": "parallel spins", "energy_meV_per_magnetic_atom": 0}, {"order": "spins opposed in none of the V–V pairs at 3.60 Å and half at 6.40 Å", "energy_meV_per_magnetic_atom": 0.0}, {"order": "spins opposed in none of the V–V pairs at 3.60 Å and all at 6.40 Å", "energy_meV_per_magnetic_atom": 0.0}, {"order": "spins opposed in half of the V–V pairs at 3.60 Å and half at 6.40 Å", "energy_meV_per_magnetic_atom": 0.3}, {"order": "spins opposed in all of the V–V pairs at 3.60 Å and all at 6.40 Å", "energy_meV_per_magnetic_atom": 0.5}]}, "structure": {"cell": {"a": 11.385, "b": 9.262, "c": 7.188, "beta": 126.37}, "sites": [["Ba", "4a", 0, 0.1222, 0], ["Ba", "4a", 0.1999, 0.3298, 0.657], ["V", "4a", 0.373, 0.0089, 0.5729], ["O", "4a", 0.3693, 0.0583, 0.7896], ["F", "4a", 0.0551, 0.4092, 0.173], ["F", "4a", 0.1864, 0.0867, 0.8867], ["F", "4a", 0.2799, 0.1827, 0.3917], ["F", "4a", 0.3153, 0.46, 0.0501], ["F", "4a", 0.4699, 0.1702, 0.1962], ["F", "4a", 0.4997, 0.3513, 0.8714]], "relaxed_in": "r²SCAN+U (U = 1 eV on V)", "starting_structure": "a guess, made by putting other elements into another crystal's structure, and relaxing or resizing it with learned potentials"}, "ground_state": {"method": "r²SCAN+U", "program": "dft", "energy_above_hull_meV_per_atom": 0}, "notes_on_the_results": {"notes": ["By their coarse meshes of k-points, the list's energies can be several meV off.", "The lowest orders that were compared lie within 1 meV per magnetic atom of each other, so in this method the crystal would order only below about 10 K, if at all, unless other pairs of spins couple more strongly.", "The magnetic order is undecided, since the lowest states are too close to rank with confidence. One of them has opposed spins and no net moment, and the values are for another. The pairs that O bridges at over 140° are V–O–V at 3.60 Å (147°).", "This is the lowest state found from ten collinear starts. The list's distances and energies, per V, are from rougher runs with fewer k-points, on the structure relaxed from parallel spins. With the full k-points, and relaxed only where that promised a gain, the best other state lies within 0.1 meV per V of it. In the rougher runs, an opposed order at +0.5 meV per V has a gap in r²SCAN+U that is 0.26 eV wider than parallel spins'. The list leaves out further states, from +0.3 up.", "The electrons with a U may settle in several states, and this is the lowest that a search found in this cell."]}}